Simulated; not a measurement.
{"formula": "ScCoCu", "space_group": "Imma", "property": "magnetic moments under pressure", "method": {"name": "r²SCAN, from cells of slightly less and more volume with the shape and atoms relaxed, at 0 K", "program": "dft", "known_error": "In our tests of r²SCAN on three strongly magnetic metals, the net moment's fall with pressure was within 12% of the measured one in two of them, but three times too small in YFe₂, and in 29 crystals whose d ln m/d ln V was 1 or more, another meta-GGA found no magnetic order in half, and typically differed by a factor of two in the rest."}, "notes": ["The remaining notes are on the crystal's structure and ground state.", "r²SCAN puts the magnetic metals Cr, Fe and Co too low in energy beside many of their compounds, so one that has been made can seem unstable, most of all where that element is among its competing phases.", "r²SCAN can give a metal moments that are too large, or that the real one lacks, and can choose the wrong order."], "structure": {"cell": {"a": 4.868, "b": 4.815, "c": 7.264}, "sites": [["Sc", "4e", 0, 0.25, 0.6274], ["Co", "4a", 0, 0, 0], ["Cu", "4c", 0.25, 0.25, 0.25]], "relaxed_in": "r²SCAN", "starting_structure": "a calculated one from the Alexandria database"}, "values": {"log_moment_slope_with_log_volume": 1.64, "hydrostatic_bulk_modulus_GPa": 125}, "ground_state": {"method": "r²SCAN", "program": "dft", "energy_above_hull_meV_per_atom": 43, "magnetic_order": "ferromagnetic"}, "notes_on_the_results": {"notes": ["With 2% less and more volume (steps of 0.02 in ln V), and the shape and atoms relaxed, in the same magnetic order, the pressure changes by +2.62 and −2.38 GPa, which is a bulk modulus of 125 GPa. Each 1% of volume changes a by 0.27%, b by 0.28% and c by 0.45%.", "The integral of the spin density's size, which is 0.69 μB per atom, changes by −3.30% when squeezed and by +3.25% when stretched, so d ln m/d ln V is 1.64. The net moment changes by −0.010 and +0.010 μB per formula unit."]}, "run_times": {"this_property": ["r²SCAN relaxation in a fixed cell, 8 runs (6 atoms, 10×10×10 k-mesh, spin-polarised): from 10 s (1 step) to 32 s (3 steps) on 16 vCPUs, summing to 2.5 min."]}}